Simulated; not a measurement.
{"formula": "La2Rh4AuSb3", "space_group": "P-4m2", "property": "Mössbauer parameters", "of": {"nucleus": "121Sb"}, "method": {"name": "r²SCAN", "program": "dft", "known_error": "In our tests its isomer shifts missed 16 measured ones by 0.5 mm/s on average, and its quadrupole couplings missed 83 measured ones of various elements, three of them Sb's, by 10% in the median."}, "notes": ["The parameters are for atoms at rest. Velocities are for the γ ray of 37.13 keV. The coupling is eQVzz, for the ground level's tabulated quadrupole moment Q of −543 mb (Stone, IAEA, INDC(NDS)-0833, 2021). A site's number counts its element's sites in the structure's order.", "The isomer shift is against InSb, from the density at the nucleus by a straight line that is fitted to the measured shifts of 16 sites. In our tests that line put InSb itself at +0.47 mm/s, and not at zero. How well it ranks similar crystals hasn't been tested.", "Spin–orbit coupling is left out, which can move the gradients at and beside Au and Sb. In our tests it moved some heavy elements' by next to nothing, and Bi's in Bi₂Se₃ by over half."], "values": {"sites": {"Sb1": {"isomer_shift_mm_per_s": 1.21, "quadrupole_coupling_mm_per_s": 3.2, "Vzz_1e21_V_per_m2": -7.29, "asymmetry": 0, "Vzz_axis": "along c"}, "Sb2": {"isomer_shift_mm_per_s": 2.15, "quadrupole_coupling_mm_per_s": 3.68, "Vzz_1e21_V_per_m2": -8.39, "asymmetry": 0.32, "Vzz_axis": "along c (towards a neighbouring Rh)"}}, "mean_isomer_shift_mm_per_s": 1.84}, "structure": {"cell": {"a": 4.418, "c": 10.926}, "sites": [["La", "2g", 0, 0.5, 0.2614], ["Rh", "1a", 0, 0, 0], ["Rh", "1b", 0.5, 0.5, 0], ["Rh", "2g", 0, 0.5, 0.6371], ["Au", "1c", 0.5, 0.5, 0.5], ["Sb", "1d", 0, 0, 0.5], ["Sb", "2g", 0, 0.5, 0.8687]], "relaxed_in": "r²SCAN", "starting_structure": "a calculated one from the Alexandria database"}, "ground_state": {"method": "r²SCAN", "program": "dft", "energy_above_hull_meV_per_atom": 12, "magnetic_order": "none"}, "notes_on_the_results": {"notes": ["By Löwdin's projections, Sb1's valence shell holds 1.55 s and 3.54 p electrons, of which the p orbital along the axis of Vzz holds 1.18 electrons, and the two across it 1.18 each on average; Sb2's valence shell holds 1.49 s and 3.42 p electrons, of which the p orbital along the axis of Vzz holds 1.15 electrons, and the two across it 1.13 each on average. These counts move charge from anions to cations, so they compare only between sites with like neighbours, and to about 0.03 electron. In our tests an imbalance of under 0.2 electron followed the gradient poorly. In a few test crystals an s electron was worth about −19 mm/s of shift, and a p electron +1."]}, "run_times": {"this_property": ["r²SCAN single point with electric field gradients (10 atoms, 1,960 k-points): 32 s on 16 vCPUs (AMD EPYC).", "r²SCAN single point with electric field gradients (10 atoms, 800 k-points): 53 s on 4 vCPUs (AMD EPYC).", "r²SCAN single point (10 atoms, 384 k-points): 36 s on 4 vCPUs (AMD EPYC).", "Together these used 14 vCPU-minutes."]}}